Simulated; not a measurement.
{"material": "amorphous Si₆₀Al₃₂Y₈ oxynitride with 10% N", "family": "silicate, aluminate and oxynitride glasses", "design": {"Al": 32, "Mg": 0, "Sr": 0, "La": 0, "Y": 8, "Sc": 0, "Ta": 0, "Ti": 0, "nitrogen": 10}, "nominal_atomic_percent": {"Si": 22.11, "Al": 11.79, "Y": 2.95, "O": 56.84, "N": 6.32}, "method": "A learned potential (a NEP fitted to r²SCAN) cooled 16 melts of about 399 atoms from 3846 K at 7 K/ps in LAMMPS. Anions were kept from pairing in the melts, and any percentage of N in the name is of the anions. The densities and neighbours are the potential's, at 300 K, over the 16 that stayed amorphous. The mean coordination counts the anions around a cation, which lie within 2.4 Å of Al, 2.1 Å of Si and 3 Å of Y, or 0.1 Å more for nitrogen. The neighbours are counted in the same way. The rest are means over small cells, which the potential quenched faster. r²SCAN in the DFT code relaxed the atoms without spin, in a cell whose volume the potential had set, and HSE06 was run on the result. A gap lies between a cell's highest filled and lowest empty levels at Γ, so tail and defect states count. The formation energy is from the elements' crystals and O₂ and N₂ molecules, with no correction. The quench is many orders of magnitude faster than any real melt's, and the glass has no hydrogen or pores, so a deposited film may be denser or lighter. This composition may crystallise, unmix or lose nitrogen when it is really melted.", "check_against_measurements": {"summary": "This method's density was compared with 56 measurements on bulk silicate, aluminate and oxynitride glasses, of which 23 were new after the potential's last refit. It was 4% low on average and 11% low at worst, in the only glass with Ta, and a change between two glasses was off by 3.7% (root mean square). Only one glass had Ti, and every one with nitrogen also had Mg, Sr, Sc, Y or La. The number density is the same quantity over the known mean mass, so it has the same errors. No deposited film was compared, and nor was any gap, formation energy or coordination number.", "properties": {"density": {"bar": "met", "least_change_taken_as_resolved": "8%"}, "number density": {"bar": "met", "least_change_taken_as_resolved": "8%"}}}, "density_g_per_cm3": {"mean": 2.733, "standard_error": 0.013}, "atoms_per_nm3": {"mean": 74.828, "standard_error": 0.335}, "mean_coordination": {"mean": 4.267, "standard_error": 0.009}, "formation_energy_ev_per_atom": {"mean": -2.826, "standard_error": 0.01}, "r2scan_gap_ev": {"mean": 3.661, "standard_error": 0.189}, "hse06_gap_ev": {"mean": 4.625, "standard_error": 0.192}, "each_glass_density_g_per_cm3": [2.686, 2.745, 2.672, 2.733, 2.847, 2.741, 2.764, 2.672, 2.663, 2.734, 2.789, 2.708, 2.69, 2.712, 2.771, 2.807], "neighbours": {"Al": {"O": {"number": 3.743, "distance_angstrom": 1.804}, "N": {"number": 0.44, "distance_angstrom": 1.874}}, "Si": {"O": {"number": 3.398, "distance_angstrom": 1.634}, "N": {"number": 0.605, "distance_angstrom": 1.719}}, "Y": {"O": {"number": 6.116, "distance_angstrom": 2.403}, "N": {"number": 0.455, "distance_angstrom": 2.499}}}, "small_cells": {"asked": 6, "relaxed": 6, "with_hse06": 6, "whose_relaxation_ended_early": 0, "with_crystalline_order": 0}, "run_times": ["a learned potential's quench at 7 K/ps in LAMMPS, 4 melts to a run, 4 runs (399 atoms): 3,030 to 3,105 s each on 4 vCPUs (AMD EPYC).", "a learned potential's quench of 6 small cells in LAMMPS (79 atoms): 215 s on 4 vCPUs (AMD EPYC).", "r²SCAN relaxation, 6 runs (79 to 81 atoms): 35 to 114 s each on 16 vCPUs (Intel Xeon).", "r²SCAN single point, 6 runs (79 to 81 atoms): 6 to 15 s each on 16 vCPUs (Intel Xeon).", "HSE06 single point, 6 runs (79 to 81 atoms): 18 to 27 s each on 16 vCPUs (Intel Xeon)."]}